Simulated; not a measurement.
{"formula": "Ba2GaSbS5", "space_group": "Pnma", "property": "phonon spectrum", "method": {"name": "harmonic phonons by finite displacements in r²SCAN+rVV10", "program": "The DFT code for the forces and phonopy 4.13 for the interpolation, with our own scripts for the force constants and sums", "known_error": "In our tests of r²SCAN on insulators without moments, the highest optical frequency at Γ, without any longitudinal shift, was typically 1.3% from the measured one (91 crystals) and the entropy at 298 K 1.2% (62), with nine in ten within about 6 and 4%, but one soft polar mode was 30% too low."}, "notes": ["The force constants are from frozen waves at 8 distinct wavevectors, on a superlattice that is at least 17 Å across.", "The LO–TO splitting is from Born charges and ε∞ found by perturbation theory with r²SCAN.", "The optical frequencies at Γ are without the shift of the longitudinal modes.", "The sums over the modes are given whether or not the crystal survives to each temperature, and leave out anharmonicity and thermal expansion.", "An instability between the calculated wavevectors could be missed, as could a weak one to a uniform strain.", "The Debye temperature is that of a Debye spectrum with the same mean frequency, and can lie far from the usual one, which rests on the sound waves.", "The dispersion's lines are in the reciprocal axes of the conventional cell, and run from Γ up to the wave that doubles the primitive cell. A point with * is interpolated, which is least sure for the lowest branches, and can make a real mode imaginary. At ζ = 0 the longitudinal modes have their shift for that direction. Only the lowest and the highest modes are listed, and … stands for the rest.", "Wavevectors q are in the reciprocal axes of the conventional cell.", "The values leave out spin–orbit coupling.", "The remaining notes are on the crystal's structure and ground state.", "The gap in r²SCAN+rVV10 is typically 20 to 30% too narrow, by our tests."], "values": {"has_imaginary_modes": false, "highest_frequency_cm-1": 398, "optical_frequencies_at_gamma_cm-1": [47, 49, 52, 54, 55, 56, 59, 61, 63, 63, 67, 67, 67, 67, 70, 72, 72, 74, 76, 78, 78, 78, 86, 86, 86, 88, 91, 92, 92, 94, 97, 100, 101, 107, 109, 109, 113, 116, 117, 117, 120, 133, 135, 136, 138, 138, 140, 143, 144, 146, 147, 148, 150, 153, 157, 159, 166, 167, 168, 168, 168, 170, 170, 176, 178, 186, 191, 197, 198, 200, 200, 205, 205, 206, 219, 225, 228, 248, 248, 260, 262, 264, 266, 270, 271, 308, 308, 315, 319, 323, 323, 324, 325, 333, 336, 342, 344, 355, 359, 359, 375, 384, 384, 385, 387], "highest_longitudinal_frequency_at_gamma_cm-1": 398, "frequencies_at_zone_boundary_cm-1": {"q = (1/2, 0, 0)": [26, 26, 27, 27, 52, 52, 57, 57, 60, 60, 63, 63, 66, 66, 67, 67, 69, 69, 70, 70, 75, 75, 77, 77, 79, 79, 87, 87, 88, 88, 92, 92, 97, 97, 102, 102, 107, 107, 110, 110, 118, 118, 120, 120, 133, 133, 139, 139, 141, 141, 142, 142, 144, 144, 149, 149, 155, 155, 164, 164, 168, 168, 170, 170, 171, 171, 178, 178, 187, 187, 199, 199, 204, 204, 205, 205, 219, 219, 227, 227, 248, 248, 261, 261, 265, 265, 270, 270, 308, 308, 321, 321, 324, 324, 329, 329, 334, 334, 343, 343, 358, 358, 372, 372, 384, 384, 391, 391], "q = (0, 1/2, 0)": [33, 33, 45, 45, 53, 53, 60, 60, 64, 64, 64, 64, 69, 69, 69, 69, 71, 71, 71, 71, 77, 77, 77, 77, 83, 83, 84, 84, 86, 86, 88, 88, 91, 91, 101, 101, 105, 105, 113, 113, 114, 114, 122, 122, 136, 136, 138, 138, 143, 143, 143, 143, 144, 144, 146, 146, 162, 162, 162, 162, 167, 167, 168, 168, 173, 173, 177, 177, 192, 192, 195, 195, 199, 199, 211, 211, 217, 217, 219, 219, 256, 256, 261, 261, 268, 268, 271, 271, 312, 312, 317, 317, 329, 329, 335, 335, 337, 337, 338, 338, 357, 357, 365, 365, 384, 384, 385, 385], "q = (0, 0, 1/2)": [35, 35, 44, 44, 53, 53, 53, 53, 60, 60, 62, 62, 66, 66, 67, 67, 68, 68, 69, 69, 70, 70, 73, 73, 75, 75, 88, 88, 89, 89, 92, 92, 99, 99, 106, 106, 107, 107, 111, 111, 116, 116, 116, 116, 135, 135, 137, 137, 141, 141, 143, 143, 147, 147, 151, 151, 161, 161, 162, 162, 164, 164, 169, 169, 173, 173, 176, 176, 191, 191, 200, 200, 200, 200, 204, 204, 214, 214, 227, 227, 251, 251, 259, 259, 266, 266, 292, 292, 308, 308, 317, 317, 321, 321, 324, 324, 336, 336, 343, 343, 358, 358, 366, 366, 384, 384, 394, 394], "q = (0, 1/2, 1/2)": [36, 36, 37, 37, 53, 53, 56, 56, 60, 60, 63, 63, 66, 66, 67, 67, 69, 69, 73, 73, 77, 77, 80, 80, 82, 82, 87, 87, 87, 87, 93, 93, 97, 97, 98, 98, 103, 103, 113, 113, 115, 115, 117, 117, 135, 135, 139, 139, 141, 141, 142, 142, 147, 147, 150, 150, 161, 161, 162, 162, 164, 164, 166, 166, 178, 178, 179, 179, 187, 187, 196, 196, 207, 207, 209, 209, 214, 214, 220, 220, 256, 256, 258, 258, 270, 270, 271, 271, 310, 310, 314, 314, 327, 327, 334, 334, 336, 336, 339, 339, 357, 357, 365, 365, 386, 386, 386, 386], "q = (1/2, 1/2, 1/2)": [44, 44, 44, 44, 55, 55, 55, 55, 60, 60, 60, 60, 62, 62, 62, 62, 74, 74, 74, 74, 80, 80, 80, 80, 83, 83, 83, 83, 90, 90, 90, 90, 96, 96, 96, 96, 108, 108, 108, 108, 116, 116, 116, 116, 138, 138, 138, 138, 140, 140, 140, 140, 149, 149, 149, 149, 162, 162, 162, 162, 165, 165, 165, 165, 178, 178, 178, 178, 191, 191, 191, 191, 208, 208, 208, 208, 217, 217, 217, 217, 258, 258, 258, 258, 270, 270, 270, 270, 313, 313, 313, 313, 330, 330, 330, 330, 338, 338, 338, 338, 362, 362, 362, 362, 386, 386, 386, 386], "q = (1/2, 1/2, 0)": [45, 45, 45, 45, 53, 53, 53, 53, 64, 64, 64, 64, 69, 69, 69, 69, 76, 76, 76, 76, 79, 79, 79, 79, 81, 81, 81, 81, 86, 86, 86, 86, 92, 92, 92, 92, 109, 109, 109, 109, 120, 120, 120, 120, 138, 138, 138, 138, 141, 141, 141, 141, 144, 144, 144, 144, 163, 163, 163, 163, 168, 168, 168, 168, 175, 175, 175, 175, 191, 191, 191, 191, 209, 209, 209, 209, 217, 217, 217, 217, 258, 258, 258, 258, 268, 268, 268, 268, 315, 315, 315, 315, 332, 332, 332, 332, 338, 338, 338, 338, 363, 363, 363, 363, 385, 385, 385, 385], "q = (1/2, 0, 1/2)": [47, 47, 47, 47, 47, 47, 48, 48, 64, 64, 65, 65, 65, 65, 66, 66, 69, 69, 70, 70, 71, 71, 74, 74, 74, 74, 89, 89, 89, 89, 91, 91, 99, 99, 104, 104, 106, 106, 111, 111, 113, 113, 117, 117, 135, 135, 136, 136, 141, 141, 142, 142, 147, 147, 150, 150, 161, 161, 163, 163, 164, 164, 170, 170, 173, 173, 174, 174, 193, 193, 199, 199, 202, 202, 202, 202, 215, 215, 229, 229, 251, 251, 259, 259, 267, 267, 282, 282, 308, 308, 322, 322, 322, 322, 324, 324, 337, 337, 343, 343, 360, 360, 365, 365, 384, 384, 395, 395]}, "dispersion_cm-1": {"(ζ, 0, 0)": {"ζ = 0": [0, 0, 0, 47, 49, 52, 54, 55, 56, 59, 61, 63, 63, 67, 67, 67, 67, 70, 72, "…", 375, 384, 385, 387, 394], "ζ = 1/4*": [13, 14, 27, 38, 41, 55, 58, 59, 59, 60, 61, 63, 64, 67, 67, "…", 374, 384, 384, 389, 393], "ζ = 1/2": [26, 26, 27, 27, 51, 51, 57, 57, 61, 61, 63, 63, 66, 66, 67, 67, 69, 69, 70, 70, 75, 75, 77, 77, 79, 79, 87, 87, 88, 88, "…", 343, 343, 358, 358, 372, 372, 384, 384, 391, 391]}, "(0, ζ, 0)": {"ζ = 0": [0, 0, 0, 47, 49, 52, 54, 55, 56, 59, 61, 63, 63, 67, 67, 67, 68, 70, "…", 359, 375, 384, 384, 385, 387], "ζ = 1/4*": [17, 24, 36, 47, 51, 52, 54, 57, 60, 60, 62, 64, 65, 66, 66, "…", 361, 372, 384, 384, 385, 386], "ζ = 1/2": [33, 33, 45, 45, 53, 53, 60, 60, 64, 64, 64, 64, 69, 69, 69, 69, 71, 71, 71, 71, 77, 77, 77, 77, 83, 83, 84, 84, 86, 86, "…", 338, 338, 357, 357, 365, 365, 384, 384, 385, 385]}, "(0, 0, ζ)": {"ζ = 0": [0, 0, 0, 47, 49, 52, 54, 55, 56, 59, 61, 63, 63, 67, 67, 67, 67, 70, 72, "…", 362, 375, 384, 384, 385, 398], "ζ = 1/4*": [19, 24, 31, 48, 50, 53, 53, 54, 57, 59, 61, 65, 66, 67, 68, "…", 371, 384, 384, 389, 397], "ζ = 1/2": [35, 35, 44, 44, 53, 53, 53, 53, 60, 60, 62, 62, 66, 66, 67, 67, 68, 68, 69, 69, 69, 69, 73, 73, 75, 75, 88, 88, 89, 89, "…", 343, 343, 358, 358, 366, 366, 384, 384, 394, 394]}}, "density_of_states": {"bin_width_cm-1": 20, "percent_of_modes": [0, 2, 6, 15, 9, 8, 5, 8, 10, 4, 6, 2, 3, 4, 0, 3, 6, 3, 2, 4]}, "mean_frequency_cm-1": 173, "mean_frequency_by_element_cm-1": {"Ba": 82, "Ga": 191, "Sb": 117, "S": 217}, "debye_temperature_of_the_mean_frequency_K": 332, "widest_gap_cm-1": 19, "branch_groups": [{"branches": 44, "range_cm-1": [0, 123], "kinetic_energy_percent": {"Ba": 51, "Sb": 20, "S": 17, "Ga": 12}}, {"branches": 36, "range_cm-1": [132, 229], "kinetic_energy_percent": {"S": 84}}, {"branches": 8, "range_cm-1": [248, 300], "kinetic_energy_percent": {"S": 84, "Sb": 13}}, {"branches": 12, "range_cm-1": [308, 344], "kinetic_energy_percent": {"S": 83, "Ga": 11}}, {"branches": 4, "range_cm-1": [355, 375], "kinetic_energy_percent": {"S": 76, "Ga": 22}}, {"branches": 4, "range_cm-1": [384, 398], "kinetic_energy_percent": {"S": 69, "Ga": 31}}], "zero_point_energy_meV_per_atom": 32.1, "vibrational_free_energy_meV_per_atom": {"50 K": 31, "100 K": 27, "200 K": 6, "298 K": -26, "600 K": -164, "1000 K": -408}, "vibrational_entropy_J_per_K_mol_atoms": {"50 K": 4.8, "100 K": 13.2, "200 K": 26.2, "298 K": 35.1, "600 K": 51.9, "1000 K": 64.5}, "isochoric_heat_capacity_J_per_K_mol_atoms": {"50 K": 8.4, "100 K": 15.7, "200 K": 21.4, "298 K": 23.2, "600 K": 24.5, "1000 K": 24.8}, "isochoric_specific_heat_at_298_K_J_per_g_K": 0.333, "mean_on_site_force_constant_N_per_m": {"Ba": 62, "Ga": 203, "Sb": 148, "S": 105}, "rms_displacement_along_one_axis_at_298_K_Å": {"Ba": 0.11, "Ga": 0.101, "Sb": 0.11, "S": 0.112}, "rms_displacement_along_one_axis_at_0_K_Å": {"Ba": 0.041, "Ga": 0.044, "Sb": 0.041, "S": 0.056}, "rms_displacement_by_axis_at_298_K_Å": {"Ba": {"a": 0.112, "b": 0.103, "c": 0.114}, "Ga": {"a": 0.101, "b": 0.104, "c": 0.099}, "Sb": {"a": 0.107, "b": 0.111, "c": 0.11}, "S": {"a": 0.112, "b": 0.112, "c": 0.113}}}, "structure": {"cell": {"a": 12.157, "b": 8.868, "c": 8.952}, "sites": [["Ba", "8d", 0.177, 0.0069, 0.1202], ["Ga", "4c", 0.4055, 0.25, 0.3286], ["Sb", "4c", 0.4772, 0.25, 0.9734], ["S", "4c", 0.008, 0.25, 0.967], ["S", "4c", 0.2254, 0.25, 0.3826], ["S", "4c", 0.2888, 0.25, 0.8808], ["S", "8d", 0.0543, 0.5509, 0.6727]], "relaxed_in": "r²SCAN+rVV10", "starting_structure": "a calculated one from the Materials Project"}, "ground_state": {"method": "r²SCAN+rVV10", "program": "dft", "energy_above_hull_meV_per_atom": 0, "magnetic_order": "none"}, "notes_on_the_results": {"notes": ["The zone's boundary is listed only where a wave doubles the cell. The softest mode there has 44% of its kinetic energy on Ba, 25% on S, 21% on Sb and 10% on Ga, and moves the atoms mostly along b."]}, "run_times": {"this_property": ["r²SCAN+rVV10 single point, 138 runs: from 29 s (36 atoms, 32 k-points) to 2.1 min (72 atoms, 16 k-points) on 16 vCPUs, summing to 2.4 h.", "r²SCAN DFPT permittivity and Born charges with their ground state (36 atoms, 3×3×3 k-mesh, further k-points of its own for the field's response): 91 s on 16 vCPUs (AMD EPYC).", "phonopy, phonon spectrum and thermal properties from given force constants (36 atoms): 20 s on 4 vCPUs (Intel Xeon).", "phonopy, phonon density of states from given force constants (36 atoms): 4 s on 4 vCPUs (Intel Xeon).", "phonopy, phonon dispersion from given force constants (36 atoms): 4 s on 4 vCPUs (Intel Xeon).", "Together these used 39 vCPU-hours."]}}